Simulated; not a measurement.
{"formula": "ZnNi4O6", "space_group": "Cmcm", "property": "magnetic ground state among collinear orders", "method": {"name": "r²SCAN+U (U = 2.4 eV on Ni)", "program": "dft", "known_error": "On oxides and halides with a U in our tests, it told rightly whether a magnet has a net moment or is an antiferromagnet in 158 of 184, missed measured ordered moments by 0.3 μB on average, and gave an order to 10 of 11 that really have none. Its competing phases and elements may have used any of our builds. Put on one zero, their energies agreed within 0.13 meV per atom in nine of ten, but about one magnetic run in fifty ended in another state."}, "notes": ["The moments are spins alone, and a site's is that within a sphere whose radius is about 0.4 of its atom's shortest bond.", "A label such as Ni1 counts that element's sites, in the structure's order.", "The polarisation is averaged over about 0.1 eV."], "caution": "Some of these results are doubtful; see the notes after them.", "values": {"magnetic_order": "ferrimagnetic", "kind_of_order_is_decided_in_this_method": false, "net_moment_μB_per_formula_unit": 2.0, "magnetisation_T": 0.23, "site_moments_μB": {"Zn": -0.04, "Ni1": [1.52, -1.69], "Ni2": [1.37, 1.28], "O2": -0.21, "O3": [-0.01, -0.05], "O4": [-0.07, -0.24]}, "spin_polarisation_at_fermi_level_percent": 98, "whole_band_gap_of_the_insulating_spin_eV": 2.32, "list_of_orders": [{"order": "spins opposed in half of the Ni1–Ni2 pairs at 2.91 Å, none of the Ni1–Ni1 pairs at 3.37 Å, half of the Ni1–Ni2 pairs at 4.09 Å, none of the Ni2–Ni2 pairs at 4.11 Å and all of the Ni1–Ni1 pairs at 4.39 Å", "energy_meV_per_magnetic_atom": -3.7}, {"order": "the ground state's order (spins opposed in half of the Ni1–Ni2 pairs at 2.91 Å, all of the Ni1–Ni1 pairs at 3.37 Å, half of the Ni1–Ni2 pairs at 4.09 Å, none of the Ni2–Ni2 pairs at 4.11 Å and all of the Ni1–Ni1 pairs at 4.39 Å)", "energy_meV_per_magnetic_atom": -3.4}, {"order": "spins opposed in 1/4 of the Ni1–Ni2 pairs at 2.91 Å, half of the Ni1–Ni1 pairs at 3.37 Å, 1/4 of the Ni1–Ni2 pairs at 4.09 Å, none of the Ni2–Ni2 pairs at 4.11 Å and half of the Ni1–Ni1 pairs at 4.39 Å", "energy_meV_per_magnetic_atom": -1.3}, {"order": "parallel spins", "energy_meV_per_magnetic_atom": 0}, {"order": "spins opposed in all of the Ni1–Ni2 pairs at 2.91 Å, none of the Ni1–Ni1 pairs at 3.37 Å, all of the Ni1–Ni2 pairs at 4.09 Å, all of the Ni2–Ni2 pairs at 4.11 Å and all of the Ni1–Ni1 pairs at 4.39 Å", "energy_meV_per_magnetic_atom": 0.9}]}, "structure": {"cell": {"a": 2.87, "b": 9.626, "c": 14.773}, "sites": [["Zn", "4c", 0, 0.155, 0.25], ["Ni", "8f", 0, 0.0967, 0.6359], ["Ni", "8f", 0, 0.3638, 0.5445], ["O", "4a", 0, 0, 0], ["O", "4c", 0, 0.8007, 0.25], ["O", "8f", 0, 0.2771, 0.075], ["O", "8f", 0, 0.4536, 0.6596]], "relaxed_in": "r²SCAN+U (U = 2.4 eV on Ni)", "starting_structure": "a calculated one from the Materials Project"}, "ground_state": {"method": "r²SCAN+U", "program": "dft", "energy_above_hull_meV_per_atom": 92}, "notes_on_the_results": {"notes": ["By their coarse meshes of k-points, the list's energies can be several meV off.", "The magnetic order is undecided, since the lowest states are too close to rank with confidence. One of them has opposed spins and no net moment, and the values are for another. Spins are parallel out to 2.87 Å, and opposed in half of the Ni1–Ni2 pairs at 2.90 Å and in none of the Ni2–Ni2 pairs at 2.93 Å. The pairs that O bridges at over 140° are Ni–O–Ni at 4.08 Å (167°), half opposed; Ni–O–Ni at 4.10 Å (180°), all parallel; and Ni–O–Ni at 4.43 Å (180°), all opposed.", "This is the lowest state found from 62 collinear starts. The list's distances and energies, per Ni, are from rougher runs with fewer k-points, on the structure relaxed from parallel spins. With the two compared states relaxed and with the full k-points, this state lies 7.9 meV per Ni below parallel spins. The order that is lowest in the list ends 0.2 meV per Ni above this one. The list leaves out further states, from +3.2 up.", "In its magnetic order, a distortion shifts atoms by up to 0.02 Å, which is averaged out in the structure that is given. Before that averaging, half of Ni1 has 6 O at 1.96 to 2.20 Å and half has 6 O at 1.95 to 2.23 Å.", "The electrons with a U may settle in several states, and this is the lowest that a search found in this cell.", "It is a half-metal, with its gap in the minority spin.", "The crystal comes out as a metal with its U, which suits insulators: a U favours moments, and an order of charges or orbitals that would open a gap can be missed."]}}